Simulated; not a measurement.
{"material": "amorphous ZrO₂", "defect": "Pd in place of Zr", "method": "These results are calculated by density functional theory, in the hybrid HSE06 unless a key names another functional. The film is modelled by 6 periodic cells, with no surface, which were chosen from 12 for a low energy and a wide gap. First the learned potential PET-MAD-S 1.6 quenched them from the melt at about 70 K/ps, with springs to keep hot anions from pairing. r²SCAN then aged each by keeping whichever of over 100 local disturbances lowered it, and r²SCAN+rVV10 relaxed it to zero stress. Plain r²SCAN then relaxed its atoms once more. Each site is a random Zr atom of a cell. The film only relaxes about the defect, and isn't melted or annealed with it, so an impurity that was there during growth may be bonded otherwise. Our plane-wave PAW DFT code relaxed each charge at fixed volume and spin, first in r²SCAN (500 eV) from distorted starts and from the neighbouring charges' structures, and then in HSE06 (450 eV) from the best of those, at Γ. Spin–orbit coupling and zero-point motion are left out. Charged cells have Kumagai and Oba's correction, and vertical levels that of Gake et al., both in our own code, with the film's dielectric constants from perturbation theory in r²SCAN, at Γ in one to three of its cells.", "known_error": "In our tests, mostly on vacancies, H and main-group guests in oxides and nitrides, a site's thermodynamic level in HSE06 moved by 0.05 eV in VASP at the same structures (root mean square), by 0.2 in a cell four times as large, and by 0.2 with 60% more starts, which moved a mean of six sites by 0.1. Most hardly moved, and a few by 1 eV or more. Those starts moved HSE06's vertical levels by 0.4 eV, and formation energies in both HSE06 and r²SCAN by 0.2, apart from two sites in Si₃N₄. Where we compared them, HSE06's gaps of such cells lay from about 1.5 eV under measured ones (SiO₂ and AlN) to about 1 over (Nb₂O₅), so whether a level near an edge is in a real film's gap isn't settled.", "check_against_measurements": "In HSE06, eleven vertical levels in amorphous oxides were 0.9 eV from measured absorption, photoemission and detrapping energies (root mean square), which misses our bar of 0.6, though an absorption also has the attraction that these leave out. The error in a change was 1.2 eV, against 2.1 for predicting none. HSE06's thermodynamic levels in two silicate glasses failed against redox potentials in melts: under 80% of pairs were in order, and changes were worse than predicting none. A melt compensates each charge and these cells don't, and the errors follow the defect's charge, by about 1 eV for each unit.", "definitions": "A level is the Fermi level at which two relaxed charges are equal in energy, whatever barrier lies between them. A vertical level keeps the atoms of its first charge, and has no attraction between electron and hole. Each method's edges are its own highest filled and lowest empty levels of the same cell with nothing added. They can be tail states, and they and the film's own traps can lie on the miscoordinated atoms that a fast quench leaves. U is the level at which a charge gains an electron less that at which it loses one. It is given only at sites where every carrier is on or beside the defect, and the spin on the Pd changes in both steps with no bond between anions made or broken, so its mean needn't be the difference of the mean levels. A carrier counts as spread if under about half of it lies in a sphere of 15 atoms' volume. So small a cell can't hold a shallow, hydrogen-like state. A state with no unpaired electron is spin-restricted. Each method has its own state of each charge, which is the lowest that it found, except that one with a spread carrier has to be 0.7 eV lower to count, and one with a carrier trapped elsewhere 0.5 eV. Charges that weren't tried can be lower, as the film itself can trap further carriers. A bond is any contact within 0.45 Å of the covalent radii's sum that no third atom bridges at over 80°. Formation energies have the Fermi level at the method's own valence edge, and exchange atoms with fcc Pd and ω-Zr. They leave out what the glass itself gained, where undoing the defect shows a gain. If the Pd held all the change, its formal valence would be the charge plus 4. An atom's spin or share is that in its Voronoi cell.", "charges_tried": ["+1", "0", "−1", "−2", "−3", "−4"], "site": "6 of 6", "place_angstrom": [8.27, 11.0, 10.63], "bonds_of_the_Zr_that_was_there_in_r2scan": "O at 1.97, O at 2.06, O at 2.06, O at 2.09, O at 2.16, O at 2.25 Å", "the_host_cells_atoms_by_number_of_bonds_in_r2scan": {"O": {"2": 3, "3": 46, "4": 23}, "Zr": {"5": 1, "6": 15, "7": 19, "8": 1}}, "structure_before_relaxing_made_from_the_r2scan_host": {"lattice_angstrom": [[10.994, 0.081, 0.074], [0.081, 10.905, 0.126], [0.074, 0.126, 11.398]], "positions_angstrom": {"O1": [4.86, 6.27, 2.72], "O2": [1.33, 9.78, 9.16], "O3": [1.56, 4.63, 2.19], "O4": [8.63, 9.08, 5.44], "O5": [1.15, 8.59, 0.86], "O6": [3.17, 3.55, 7.18], "O7": [1.29, 1.63, 1.76], "O8": [3.25, 0.79, 4.55], "O9": [8.78, 1.88, 11.35], "O10": [1.94, 6.89, 8.3], "O11": [4.23, 0.2, 7.14], "O12": [4.74, 4.0, 4.58], "O13": [1.36, 8.25, 5.72], "O14": [10.68, 7.02, 3.38], "O15": [9.12, 9.49, 0.29], "O16": [6.85, 5.17, 5.95], "O17": [9.93, 2.84, 2.06], "O18": [4.96, 5.86, 8.53], "O19": [7.55, 9.6, 9.31], "O20": [2.74, 5.62, 5.71], "O21": [7.05, 10.8, 6.62], "O22": [7.15, 7.21, 10.56], "O23": [6.08, 8.7, 4.34], "O24": [2.41, 1.27, 8.63], "O25": [8.53, 10.79, 3.04], "O26": [8.61, 3.41, 7.22], "O27": [5.68, 0.13, 3.44], "O28": [7.58, 5.42, 1.07], "O29": [0.25, 1.06, 4.26], "O30": [7.29, 3.99, 10.38], "O31": [9.87, 10.48, 9.27], "O32": [3.7, 9.11, 5.3], "O33": [3.99, 8.4, 8.26], "O34": [10.1, 6.32, 1.08], "O35": [4.88, 6.81, 5.82], "O36": [9.74, 4.17, 11.08], "O37": [2.22, 6.03, 0.09], "O38": [5.79, 3.35, 7.77], "O39": [5.4, 1.76, 5.48], "O40": [8.26, 4.4, 3.23], "O41": [3.13, 10.69, 11.05], "O42": [10.56, 3.95, 4.82], "O43": [4.65, 7.76, 10.76], "O44": [3.84, 3.52, 2.21], "O45": [0.65, 4.57, 8.17], "O46": [1.56, 3.14, 10.99], "O47": [7.77, 1.54, 8.84], "O48": [0.28, 0.12, 0.01], "O49": [0.97, 2.34, 6.91], "O50": [8.19, 2.13, 5.07], "O51": [9.76, 0.25, 6.69], "O52": [10.43, 7.45, 10.1], "O53": [6.68, 10.76, 0.66], "O54": [9.17, 5.47, 8.89], "O55": [4.88, 5.27, 11.4], "O56": [10.93, 6.08, 6.26], "O57": [7.51, 7.74, 2.2], "O58": [3.2, 4.48, 9.71], "O59": [2.13, 3.36, 4.54], "O60": [9.99, 8.19, 7.39], "O61": [2.49, 6.91, 3.2], "O62": [8.65, 6.5, 4.8], "O63": [4.62, 2.54, 10.69], "O64": [10.85, 9.64, 4.29], "O65": [10.77, 2.22, 9.39], "O66": [2.59, 9.57, 2.97], "O67": [6.43, 2.47, 2.07], "O68": [5.2, 10.3, 9.78], "O69": [3.85, 0.82, 1.68], "O70": [1.78, 10.8, 6.7], "O71": [5.13, 8.7, 1.71], "O72": [6.96, 8.06, 7.41], "Zr73": [1.81, 3.17, 8.94], "Zr74": [4.86, 4.76, 6.45], "Zr75": [8.81, 6.31, 2.68], "Zr76": [0.59, 2.77, 3.28], "Zr77": [10.78, 2.15, 0.3], "Zr78": [2.06, 10.68, 1.35], "Zr79": [8.59, 9.63, 7.56], "Zr80": [4.85, 0.69, 11.36], "Zr81": [5.99, 8.37, 9.26], "Zr82": [1.09, 4.3, 6.12], "Zr83": [8.92, 3.3, 9.26], "Zr84": [1.01, 6.73, 1.73], "Zr85": [5.31, 10.55, 5.5], "Zr86": [2.97, 1.64, 6.38], "Zr87": [1.74, 10.13, 4.79], "Zr88": [10.83, 6.56, 8.28], "Zr89": [9.38, 0.24, 4.6], "Zr90": [4.16, 8.17, 3.35], "Zr91": [8.58, 4.17, 5.24], "Zr92": [4.9, 2.08, 3.3], "Zr93": [6.91, 7.29, 5.61], "Zr94": [7.09, 1.93, 6.89], "Zr95": [8.93, 6.11, 10.81], "Zr96": [6.99, 9.75, 2.47], "Zr97": [0.28, 0.51, 7.99], "Zr98": [10.95, 9.33, 10.79], "Zr99": [10.35, 7.87, 5.25], "Zr100": [8.01, 3.36, 1.32], "Zr101": [3.33, 10.3, 8.94], "Zr102": [2.94, 4.11, 0.49], "Zr103": [3.01, 7.53, 6.56], "Zr104": [3.26, 4.99, 3.58], "Zr105": [5.44, 4.09, 9.67], "Zr106": [3.37, 6.56, 9.74], "Zr107": [5.81, 6.78, 0.9], "Pd108": [8.27, 11.0, 10.63]}}, "gap_in_hse06_ev": 5.24, "gap_in_r2scan_ev": 4.07, "levels": [{"charges": "+1/0", "above_valence_edge_in_hse06_ev": 1.01, "below_conduction_edge_in_hse06_ev": 4.23, "above_valence_edge_in_r2scan_ev": 0.35, "notes_on_hse06": ["Here the spin changes on the atoms beside the Pd, and hardly on the Pd itself."]}, {"charges": "0/−1", "above_valence_edge_in_hse06_ev": 2.47, "below_conduction_edge_in_hse06_ev": 2.77, "above_valence_edge_in_r2scan_ev": 1.9}, {"charges": "−1/−2", "above_valence_edge_in_hse06_ev": 2.73, "below_conduction_edge_in_hse06_ev": 2.5, "above_valence_edge_in_r2scan_ev": 2.12}, {"charges": "−2/−3", "above_valence_edge_in_hse06_ev": 3.84, "below_conduction_edge_in_hse06_ev": 1.4, "above_valence_edge_in_r2scan_ev": 3.1}, {"charges": "−3/−4", "above_valence_edge_in_hse06_ev": 3.76, "below_conduction_edge_in_hse06_ev": 1.48, "above_valence_edge_in_r2scan_ev": 2.95}, {"charges": "−2/−4", "above_valence_edge_in_hse06_ev": 3.8, "below_conduction_edge_in_hse06_ev": 1.44, "above_valence_edge_in_r2scan_ev": 3.03}], "vertical_levels": [{"from_charge": "+1", "to_charge": "0", "above_valence_edge_in_hse06_ev": 2.06, "below_conduction_edge_in_hse06_ev": 3.18}, {"from_charge": "0", "to_charge": "+1", "above_valence_edge_in_hse06_ev": -0.06, "below_conduction_edge_in_hse06_ev": 5.3, "notes_on_hse06": ["Here it lies within the valence band."]}, {"from_charge": "0", "to_charge": "−1", "above_valence_edge_in_hse06_ev": 3.82, "below_conduction_edge_in_hse06_ev": 1.42}, {"from_charge": "−1", "to_charge": "0", "above_valence_edge_in_hse06_ev": 1.16, "below_conduction_edge_in_hse06_ev": 4.08}, {"from_charge": "−1", "to_charge": "−2", "above_valence_edge_in_hse06_ev": 4.28, "below_conduction_edge_in_hse06_ev": 0.96}, {"from_charge": "−2", "to_charge": "−1", "above_valence_edge_in_hse06_ev": 0.77, "below_conduction_edge_in_hse06_ev": 4.47}, {"from_charge": "−2", "to_charge": "−3", "above_valence_edge_in_hse06_ev": 5.09, "below_conduction_edge_in_hse06_ev": 0.15}, {"from_charge": "−3", "to_charge": "−2", "above_valence_edge_in_hse06_ev": 2.54, "below_conduction_edge_in_hse06_ev": 2.7}, {"from_charge": "−4", "to_charge": "−3", "above_valence_edge_in_hse06_ev": 2.25, "below_conduction_edge_in_hse06_ev": 2.99}], "u_by_charge_in_hse06_ev": {"−1": 0.26, "−2": 1.1, "−3": -0.07}, "states_in_hse06": [{"charge": "+1", "unpaired_electrons": 1, "carriers": "on or beside the defect", "lowest_of_the_charges_tried_at_fermi_levels": "below 1.01 eV", "formation_energy_in_r2scan_ev": 9.5, "correction_included_in_hse06_ev": 0.06, "bonds_of_the_added_Pd": "O at 1.92, O at 1.96, O at 1.97, O at 1.98, O at 2.04, O at 2.04 Å", "atoms_with_most_spin": [{"atom": "O15", "spin": 0.88, "from_the_added_atom_angstrom": 1.9, "bonds": "Pd at 1.92, Zr at 2.26 Å"}], "other_minima": [{"uncorrected_energy_over_this_in_hse06_ev": 0.31, "unpaired_electrons": 1, "carriers": "some trapped elsewhere in the film"}], "unpaired_electrons_tried_in_either_method": [1, 3, 5], "starts": {"HSE06": 3, "r²SCAN": 15}, "largest_force_ev_per_angstrom": 0.016, "relaxed_positions_of_atoms_that_moved_over_0.15_angstrom": {"O9": [8.81, 1.83, 11.21], "O15": [9.01, 9.68, 0.33], "O19": [7.67, 9.55, 9.42], "O30": [7.3, 4.14, 10.27], "O36": [9.65, 4.07, 11.21], "O47": [7.66, 1.48, 8.93], "O53": [6.76, 10.85, 0.53], "O54": [9.32, 5.39, 8.98]}}, {"charge": "0", "unpaired_electrons": 0, "carriers": "on or beside the defect", "lowest_of_the_charges_tried_at_fermi_levels": "above 1.01 eV and below 2.47 eV", "formation_energy_in_r2scan_ev": 9.85, "bonds_of_the_added_Pd": "O at 1.94, O at 1.95, O at 1.98, O at 1.99, O at 2.02, O at 2.10 Å", "unpaired_electrons_tried_in_either_method": [0, 2, 4], "starts": {"HSE06": 1, "r²SCAN": 11}, "largest_force_ev_per_angstrom": 0.025, "relaxed_positions_of_atoms_that_moved_over_0.15_angstrom": {"O15": [8.96, 9.65, 0.34], "O31": [9.79, 10.61, 9.33], "O36": [9.65, 4.09, 11.19], "O53": [6.74, 10.9, 0.5], "O54": [9.3, 5.4, 8.97], "Zr96": [7.08, 9.8, 2.24]}}, {"charge": "−1", "unpaired_electrons": 1, "carriers": "on or beside the defect", "lowest_of_the_charges_tried_at_fermi_levels": "above 2.47 eV and below 2.73 eV", "formation_energy_in_r2scan_ev": 11.75, "correction_included_in_hse06_ev": 0.11, "bonds_of_the_added_Pd": "O at 1.98, O at 1.99, O at 2.02, O at 2.09, O at 2.23, O at 2.25 Å", "atoms_with_most_spin": [{"atom": "Pd108", "spin": 0.64}, {"atom": "O31", "spin": 0.14, "from_the_added_atom_angstrom": 2.2, "bonds": "Zr at 2.06, Zr at 2.13, Zr at 2.19, Pd at 2.23 Å"}, {"atom": "O53", "spin": 0.1, "from_the_added_atom_angstrom": 2.3, "bonds": "Zr at 1.96, Zr at 1.99, Pd at 2.25 Å"}], "unpaired_electrons_tried_in_either_method": [1, 3], "starts": {"HSE06": 1, "r²SCAN": 13}, "largest_force_ev_per_angstrom": 0.015, "relaxed_positions_of_atoms_that_moved_over_0.15_angstrom": {"O15": [8.99, 9.66, 0.31], "O30": [7.28, 4.11, 10.28], "Zr98": [10.79, 9.41, 10.83], "Pd108": [8.24, 11.13, 10.49]}}, {"charge": "−2", "unpaired_electrons": 0, "carriers": "on or beside the defect", "lowest_of_the_charges_tried_at_fermi_levels": "above 2.73 eV and below 3.80 eV", "formation_energy_in_r2scan_ev": 13.87, "correction_included_in_hse06_ev": 0.34, "bonds_of_the_added_Pd": "O at 1.99, O at 2.00, O at 2.01, O at 2.02 Å", "other_minima": [{"uncorrected_energy_over_this_in_hse06_ev": 0.23, "unpaired_electrons": 0}, {"uncorrected_energy_over_this_in_hse06_ev": 0.24, "unpaired_electrons": 2}], "unpaired_electrons_tried_in_either_method": [0, 2], "starts": {"HSE06": 3, "r²SCAN": 15}, "largest_force_ev_per_angstrom": 0.045, "relaxed_positions_of_atoms_that_moved_over_0.15_angstrom": {"O5": [0.99, 8.63, 0.88], "O9": [8.59, 2.05, 11.29], "O15": [8.92, 9.23, 0.87], "O19": [7.44, 9.83, 9.34], "O25": [8.44, 10.81, 3.22], "O30": [7.31, 4.18, 10.12], "O31": [9.91, 10.28, 9.26], "O47": [8.01, 1.6, 8.61], "O48": [0.11, 0.11, 0.04], "O57": [7.44, 7.54, 2.31], "O63": [4.72, 2.44, 10.61], "O68": [5.1, 10.23, 9.87], "Zr96": [7.28, 9.62, 2.2], "Zr98": [10.46, 9.4, 11.06], "Pd108": [7.76, 11.49, 10.42]}}, {"charge": "−3", "unpaired_electrons": 1, "carriers": "on or beside the defect", "formation_energy_in_r2scan_ev": 16.97, "correction_included_in_hse06_ev": 0.73, "bonds_of_the_added_Pd": "O at 2.11, O at 2.12, O at 2.16, O at 2.21 Å", "atoms_with_most_spin": [{"atom": "Pd108", "spin": 0.77}], "unpaired_electrons_tried_in_either_method": [1, 3], "starts": {"HSE06": 1, "r²SCAN": 13}, "largest_force_ev_per_angstrom": 0.019, "relaxed_positions_of_atoms_that_moved_over_0.15_angstrom": {"O5": [0.96, 8.61, 0.88], "O9": [8.72, 2.03, 11.54], "O15": [8.87, 9.25, 0.94], "O17": [9.98, 2.99, 2.06], "O25": [8.39, 10.84, 3.27], "O26": [8.64, 3.59, 7.16], "O27": [5.54, 0.01, 3.4], "O30": [7.34, 4.13, 10.13], "O31": [9.93, 10.3, 9.28], "O36": [9.85, 4.19, 10.94], "O47": [7.93, 1.69, 8.6], "O53": [6.57, 10.75, 0.84], "O57": [7.42, 7.51, 2.32], "Zr83": [9.0, 3.37, 9.14], "Zr92": [4.8, 1.94, 3.26], "Zr96": [7.21, 9.63, 2.29], "Zr97": [0.29, 0.38, 8.09], "Zr98": [10.38, 9.41, 11.1], "Zr100": [7.97, 3.29, 1.46], "Pd108": [7.67, 11.51, 10.5]}}, {"charge": "−4", "unpaired_electrons": 0, "carriers": "on or beside the defect", "lowest_of_the_charges_tried_at_fermi_levels": "above 3.80 eV", "formation_energy_in_r2scan_ev": 19.92, "correction_included_in_hse06_ev": 1.03, "bonds_of_the_added_Pd": "O at 2.04, O at 2.08, O at 2.32, Zr at 2.60 Å", "other_minima": [{"uncorrected_energy_over_this_in_hse06_ev": 0.97, "unpaired_electrons": 2, "carriers": "some trapped elsewhere in the film"}], "unpaired_electrons_tried_in_either_method": [0, 2], "starts": {"HSE06": 2, "r²SCAN": 16}, "largest_force_ev_per_angstrom": 0.033, "relaxed_positions_of_atoms_that_moved_over_0.15_angstrom": {"O3": [1.67, 4.87, 2.08], "O4": [8.6, 8.94, 5.57], "O5": [1.04, 8.68, 0.82], "O7": [1.07, 1.49, 1.83], "O8": [2.73, 1.12, 4.45], "O9": [8.95, 1.59, 12.49], "O15": [9.07, 9.3, 0.85], "O17": [10.14, 3.32, 2.18], "O19": [7.69, 9.51, 9.48], "O21": [7.21, 10.85, 6.51], "O22": [7.23, 7.19, 10.69], "O23": [6.05, 8.61, 4.45], "O25": [8.02, 10.66, 3.44], "O27": [5.04, -0.13, 3.43], "O28": [7.59, 5.22, 1.09], "O29": [-0.06, 1.04, 4.31], "O30": [7.31, 4.38, 9.94], "O35": [4.9, 6.89, 5.97], "O36": [9.52, 3.92, 11.16], "O37": [2.2, 6.15, -0.02], "O38": [5.65, 3.32, 7.63], "O39": [5.27, 1.63, 5.34], "O40": [8.13, 4.36, 3.37], "O42": [10.53, 3.93, 4.97], "O45": [0.8, 4.65, 8.2], "O47": [7.66, 1.62, 8.67], "O54": [9.43, 5.41, 8.97], "O57": [7.55, 7.49, 2.28], "O59": [2.0, 3.67, 4.41], "O61": [2.57, 7.11, 3.08], "O63": [4.75, 2.46, 10.5], "O64": [10.71, 9.65, 4.33], "O66": [2.52, 9.7, 2.93], "O67": [6.33, 2.41, 2.3], "O69": [3.73, 0.93, 1.49], "O71": [5.39, 8.66, 1.64], "Zr75": [8.9, 6.15, 2.69], "Zr76": [0.55, 2.67, 3.41], "Zr77": [10.65, 2.14, 0.36], "Zr79": [8.62, 9.64, 7.75], "Zr81": [6.1, 8.45, 9.37], "Zr85": [5.41, 10.44, 5.47], "Zr87": [1.6, 10.22, 4.73], "Zr88": [10.93, 6.65, 8.38], "Zr89": [9.14, 0.16, 4.79], "Zr90": [4.26, 8.44, 3.25], "Zr92": [4.67, 1.93, 3.22], "Zr96": [7.43, 9.57, 1.96], "Zr98": [10.56, 9.44, 10.92], "Zr100": [8.04, 3.2, 1.65], "Pd108": [8.14, 12.2, 10.81]}}]}